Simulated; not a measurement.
{"film": "amorphous Ga–Zn oxide (Ga:Zn = 5:1)", "defect": "an oxygen vacancy", "method": "Plane-wave PAW DFT in VASP 6.6.1, with the potentials In_d, Ga_d_GW, Zn, O and H, at 450 eV, in a periodic amorphous cell of about 72 metal atoms, made self-consistent at the one k-point (¼, ¼, ¼). Each run begins with a rough one in PBEsol, which in a charged cell gives a BRMIX warning, as it starts from neutral atoms. Every run is a single point at a structure that r²SCAN relaxed in our DFT code, in a cell that a learned potential had quenched. A defect's structure is a minimum from a search about one site. It needn't be the lowest there, nor its charge the stable one. The cell has one defect for about 100 O, and a uniform background cancels any charge. Its O are matched to the perfect film's by the least movement, which also names any vacant site, and a distance from the defect is from the nearest of that site and its H. r²SCAN and LAK are meta-GGAs, and HSE06 is a screened hybrid. A quadrupole coupling, as NMR sees it, is C_Q = eQV_zz/h, where V_zz is the largest principal value in size of the electric field gradient at the nucleus, with the atoms at rest and no spin. η is that tensor's asymmetry, from 0 to 1, and near 1 the sign of C_Q means little. Q is 2.85783 for ²H, −25.58 for ¹⁷O, 772 for ¹¹⁵In, 107 for ⁷¹Ga and 122 for ⁶⁷Zn, in mb (Pyykkö, Mol. Phys. 116, 1328, 2018), the last good to 8%. The cores are frozen, so their polarisation is left out. The atoms described are any H, any hydroxyl's O, the nearest metal to any H on metal and, where electrons are trapped, the nearby metal or pair of metals whose spheres gain most s electrons in r²SCAN. Beside an H, those must also match the metals that hold the electrons in our DFT code. If that leaves no O or no metal, the most changed one is added, which is that within 4 Å whose 1s level the defect moves most, up or down. In, Ga and Zn count as bonded to O within 2.65, 2.35 and 2.5 Å, and to H within 2.45, 2.2 and 2.25, and H to O within 1.3.", "film's_making": "The film is modelled by 8 cubic, periodic and stoichiometric cells of 174 atoms, with no surface and no hydrogen of their own. A learned potential cooled each from a melt, at 10 K/ps from 1,900 to 700 K, at no pressure. r²SCAN relaxed the cells to zero pressure, though a cube keeps a shear stress of about 1 GPa, and aged them: it put a vacancy (neutral, and +2) or a proton at each O, or a hydride beside each metal atom, relaxed, undid that and relaxed again, and kept any form that was over 0.04 eV lower with no O–O or metal–metal bond. A wider search can still find lower ones. A sputtered or ALD film isn't made so, and its structure may differ.", "known_errors": "Against PySCF's r²SCAN with all electrons in 11 small molecules, the gradients at In, Ga and Zn were on average 10 to 12% too small with the usual potentials, and 2 to 4% with semicore ones, which free the next s and p shells. With either they were about 4% too small at O, and 3% too large at H. In four cells of amorphous InGaZnO₄, semicore potentials raised In's by 10%, Ga's by 9% and Zn's by 4%. No value here is corrected for that. In five defects' cells with the usual potentials, a cutoff of 600 eV or four k-points moved an element's in r²SCAN by under 1% on average. No larger cell was tried, and no second code has repeated a film.", "lab_check": "Against seven measured couplings of Zn, Ga and O in crystalline oxides and hydroxides, r²SCAN's median miss was 20%, which misses our bar of 15%, LAK's 20% and HSE06's 18%. r²SCAN's were 20 to 26% too small at three Ga, 43% at the one Zn, and up to 17% too large at three O. With semicore potentials, which we tried afterwards, its median miss was 18%. We found none at In or H, or in a film.", "series": "Quadrupole couplings: oxygen vacancies in amorphous Ga–Zn oxide (Ga:Zn = 5:1)", "cell": {"name": "cell 8, site 146", "atoms_with_no_defect": "Ga60 Zn12 O102", "side_Å": 12.8, "film's_density_g/cm³": 5.2}, "charge": "+2", "metals_about_the_vacant_site_in_the_perfect_film": "Ga2Zn", "atoms_within_4_Å_of_the_defect_or_described_below,_by_their_numbers_in_this_cell,_xyz_in_Å": "the vacant site: 0.00 0.00 0.00; O 79: -1.16 -0.40 -1.81; Zn 67: 1.13 -1.86 -0.42; Ga 7: -2.12 0.85 -0.85; O 96: 2.18 -0.72 1.02; O 109: -2.73 0.24 0.74; O 85: -0.60 2.28 1.66; O 121: -0.83 -0.74 2.69; Ga 35: -1.76 0.77 2.20; O 149: -1.39 2.55 -1.03; O 81: -0.53 -2.91 -0.94; O 86: 2.12 2.29 0.04; Zn 65: 1.38 2.43 -1.76; O 80: 0.68 1.24 -3.01; Ga 5: 3.01 0.98 1.07; O 112: 2.52 -1.37 -1.73; Zn 68: 1.01 -0.50 3.19; O 143: 1.95 1.23 2.85; Ga 55: -2.02 -2.02 -2.31; Ga 34: -0.84 0.29 -3.59; Ga 24: 0.82 2.67 2.80; O 130: 2.10 -3.34 0.52; Ga 15: -1.08 3.81 0.38", "about_this_form": ["The film doesn't go back once this defect is undone, so its changes include a lasting rearrangement."], "nuclei": [{"nucleus": "¹⁷O of atom 81", "is": "the most changed O within 4 Å", "neighbours_(and_how_many_O_each_metal_has)": "Ga at 1.91 Å (4 O), Zn at 2.03 Å (4 O), Ga at 2.13 Å (5 O), Ga at 2.21 Å (5 O)", "from_the_defect_Å": 3.1, "in_the_perfect_film": "Ga at 1.85 Å (4 O), Ga at 1.92 Å (5 O), Zn at 2.02 Å (4 O)", "moved_from_there_Å": 0.18, "in_the_perfect_film_in_r²SCAN": {"C_Q_MHz": 5.55, "η": 0.34}, "C_Q_MHz": {"r²SCAN": 2.62, "LAK": 2.6, "HSE06": 2.63}, "η": {"r²SCAN": 0.9, "LAK": 0.85, "HSE06": 0.95}}, {"nucleus": "⁷¹Ga of atom 24", "is": "the most changed metal within 4 Å", "neighbours": "O at 1.82, 1.84, 1.86 and 1.87 Å; nearest metal Zn at 2.76 Å", "from_the_defect_Å": 3.96, "in_the_perfect_film": "O at 1.79, 1.81, 1.84 and 1.88 Å; nearest metal Ga at 2.71 Å", "moved_from_there_Å": 2.25, "in_the_perfect_film_in_r²SCAN": {"C_Q_MHz": -18.4, "η": 0.89}, "C_Q_MHz": {"r²SCAN": 12.1, "LAK": 12.2, "HSE06": 12.5}, "η": {"r²SCAN": 0.3, "LAK": 0.29, "HSE06": 0.3}}], "other_atoms_within_4_Å": {"columns": "the atom (and its neighbours), its distance from the defect in Å, C_Q in MHz in the perfect film in r²SCAN, the same here in r²SCAN, LAK and HSE06, and η here in r²SCAN", "rows": ["O 79 (Ga3) 2.19 5.73 4.10 3.82 4.23 0.82", "Zn 67 (4 O) 2.22 23.2 17.4 17.7 17.7 0.65", "Ga 7 (4 O, was 5 O) 2.44 12.2 16.1 16.1 16.8 0.53", "O 96 (Ga2Zn2, was Ga3) 2.52 3.67 4.31 4.25 4.39 0.27", "O 109 (Ga2Zn) 2.84 6.13 6.39 5.90 6.60 0.23", "O 85 (Ga3Zn, was Ga2Zn) 2.88 -2.83 5.64 5.36 5.74 0.28", "O 121 (Ga2Zn) 2.91 5.42 5.56 5.19 5.76 0.52", "Ga 35 (4 O) 2.93 38.9 25.9 26.0 26.5 0.51", "O 149 (Ga3, was Ga3Zn) 3.09 1.63 4.26 3.97 4.44 0.33", "O 86 (Ga2Zn, was Ga3) 3.12 3.55 5.96 5.56 6.12 0.24", "Zn 65 (4 O) 3.30 31.8 34.0 34.5 34.6 0.60", "O 80 (Ga2Zn) 3.33 4.77 5.09 4.66 5.30 0.10", "Ga 5 (5 O) 3.34 -20.1 -7.3 -7.4 -7.7 0.74", "O 112 (Ga2Zn) 3.35 5.67 5.50 5.17 5.65 0.27", "Zn 68 (5 O, was 4 O) 3.38 13.3 16.6 16.9 17.0 0.12", "O 143 (Ga2Zn2) 3.66 2.49 -1.87 -1.83 -1.97 0.82", "Ga 55 (5 O, was 4 O) 3.67 19.6 17.1 17.2 17.7 0.48", "Ga 34 (5 O, was 4 O) 3.70 -18.5 11.5 11.5 11.9 0.76", "O 130 (Ga2Zn) 3.98 5.23 4.65 4.29 4.83 0.86", "Ga 15 (5 O) 3.98 27.5 7.3 7.4 7.6 0.69"]}, "run_times": ["r²SCAN ground state, with core levels and field gradients, in VASP, 2 runs (173 to 174 atoms): 582 to 838 s each on 16 vCPUs (AMD EPYC, Intel Xeon).", "LAK ground state, with core levels and field gradients, in VASP (173 atoms): 895 s on 16 vCPUs (Intel Xeon).", "HSE06 ground state, with core levels and field gradients, in VASP (173 atoms): 3,281 s on 16 vCPUs (AMD EPYC)."]}